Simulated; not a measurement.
{"title": "Ligand's substitution by a radical, on α-cristobalite SiO₂(101) with 4.9 single silanols per nm²: first Ta(NMe₂)₅ binds at O–H and loses NMe₂ as HNMe₂; and in this step the radical OH replaces the grafted group's NMe₂, which leaves as a radical", "sort": "ligand's substitution by a radical", "process": "Steps of this sort occur in a plasma's half-cycle of atomic layer deposition. These molecules and this surface are one of many combinations that were calculated for comparison, and need not be a working process.", "equation": "O–Ta(NMe₂)₄* + OH → O–Ta(NMe₂)₃(OH)* + NMe₂", "notation": "A star marks what is bound to the surface. The atoms before a grafted atom count the surface's hydrogens that its ligands have taken, and it may be bonded to more. NMe₂ is dimethylamido.", "surface": "α-cristobalite SiO₂(101) with 4.9 single silanols per nm², carrying the product of O–H* + Ta(NMe₂)₅ → O–Ta(NMe₂)₄* + HNMe₂. Its Ta atom is bonded to one O of the face's own", "molecules": ["Ta(NMe₂)₅, pentakis(dimethylamido)tantalum (PDMAT)", "OH, hydroxyl radical"], "series": [{"series": "on α-cristobalite SiO₂(101) with 4.9 single silanols per nm²: first TaL₅ binds at O–H and loses L as HL; and in this step the radical OH replaces the grafted group's L, which leaves as a radical", "what_changes": "the ligand L", "here": "NMe₂"}, {"series": "on α-cristobalite SiO₂(101) with 4.9 single silanols per nm²: first Ta(NMe₂)₅ binds at O–H and loses NMe₂ as HNMe₂; and in this step the radical R replaces the grafted group's NMe₂, which leaves as a radical", "what_changes": "the radical R", "here": "OH"}], "method": {"slab": "The slab was cut from the bulk crystal, with two sheets of tetrahedra. Its lowest layers are held at the bulk's places, and their cut bonds are capped with H. Its top was annealed with the learned potential PET-MAD-S 1.6, and r²SCAN+rVV10 then chose among several forms. The cell has r²SCAN+rVV10's own lattice constants. For this record DFT relaxed all but the 40 held atoms of the slab's 148 (TaSi₃₂C₈H₃₉N₄O₆₄), in a periodic cell of 12.86 by 12.86 Å at 99° (1.63 nm²) that is 27.5 Å high.", "dft": "Plane-wave PAW DFT in our DFT code, with a cutoff of 540 eV (around which the plane waves fade out), the Γ point alone, Gaussian smearing of 0.01 eV and a dipole correction. Each gas is one molecule in a box, at the same cutoff. Structures were converged on r²SCAN+rVV10's own forces, to 0.03 eV/Å unless a doubt says otherwise, by our optimiser, in which a learned potential only chooses the next point. Each energy is then a single point with a search for lower electronic states, magnetic ones included. The values in HSE06-D3(BJ), rev-vdW-DF2, RPBE and ωB97M-V are such single points on r²SCAN+rVV10's structures, and not those methods' own minima or saddles. RPBE has no dispersion term, so can put a state that dispersion binds, as it does a large adsorbed molecule, far too high.", "search": "Paths were searched with the potential PET-MAD (PET-MAD-S 1.6, learned from r²SCAN without spin), with D3(BJ) added. From 3 choices of reacting atoms it relaxed 224 poses with the bonds half made, tried to climb from 34 of them to saddles, and drove the bonds from 20 other starts, and found 12 paths, repeats included. 3 of the lowest paths were then tried in DFT. The record gives one that runs downhill from the gas if there is one, and otherwise the lowest, preferring those without side reactions. Each saddle has a negative curvature in DFT, and was followed down on both sides. A lower path, or another reaction altogether, may exist. Any barrier between the gas and the path's start wasn't searched for in DFT.", "zero_point_terms": "They are harmonic, from the vibrations of 16 atoms at and around the reacting bonds, with all the others held. Each is for r²SCAN+rVV10's own states, and needn't suit a method whose value is between others.", "warnings": "The optimiser's points go through the program's interface for dynamics, which can warn of a trajectory's energy whenever the search jumps to an unrelated structure. A real change of electronic state at a given structure shows against its single point, and is then listed as a doubt."}, "known_errors": ["This sort of step hasn't been checked against measurements. Where 17 of our saddles' energies from the gas were set against experiments, mostly for small molecules on silicon and metals, r²SCAN+rVV10 was off by 0.38 eV on average (70% of their mean size), and too low in 16. On the same structures the error was 0.30 eV (55%) in rev-vdW-DF2, 0.28 eV (51%) in RPBE.", "In 97 random steps of this kind, searched with one potential, a second search with twice the tries found a path more than 0.1 eV lower, or one with no barrier, in 16, where barriers averaged 0.9 eV. Three slower ones hadn't ended, and neither search can find a mechanism that wasn't among its routes.", "On our structures, mostly of non-metals, VASP's single points repeated 133 of r²SCAN+rVV10's barriers to 0.008 eV on average (1% of their mean size), and 159 reaction energies to 0.012 eV (1%). A finer k-mesh moved such values by under 0.01 eV on average (under 1%), and by 0.17 eV at most.", "Energies are electronic ones, extrapolated to no smearing, with no zero-point, thermal or entropy terms and no spin–orbit coupling. They hold for this slab and coverage, and the slab's size wasn't varied for this case."], "doubts": ["Some of these results are doubtful; see the notes after them."], "reacting_bonds": {"site_and_mechanism": "at the grafted Ta", "bonds_to_form": ["Ta112–O149"], "bonds_to_break": ["Ta112–N132"]}, "outcome": "One saddle was found on the path. The path's largest rise is from the adsorbed complex to the products apart.", "values": [{"quantity": "barrier", "definition": "The energy of the saddle less that of the adsorbed complex. The path itself starts 0.05 eV above the latter, and no barrier between those two was calculated.", "eV": {"r²SCAN+rVV10": 1.0, "HSE06-D3(BJ)": 0.88, "rev-vdW-DF2": 1.04, "RPBE": 0.63, "ωB97M-V": 0.87}, "agreement": "The slab's 4 methods with dispersion span 0.17 eV, or 17% of r²SCAN+rVV10's value.", "zero_point_term_to_add_eV": {"r²SCAN+rVV10": -0.07}}, {"quantity": "saddle's energy from the gas", "definition": "The energy of the saddle less that of the reactants apart. It's negative where the saddle lies below the gas's level.", "eV": {"r²SCAN+rVV10": -1.87, "HSE06-D3(BJ)": -1.74, "rev-vdW-DF2": -1.8, "RPBE": -1.7, "ωB97M-V": -1.79}, "agreement": "The slab's 4 methods with dispersion agree on the sign, and span 0.13 eV, or 7% of r²SCAN+rVV10's value. RPBE, without dispersion, has the same sign as r²SCAN+rVV10.", "zero_point_term_to_add_eV": {"r²SCAN+rVV10": 0.07}}, {"quantity": "reverse barrier", "definition": "The energy of the saddle less that of intermediate 2.", "eV": {"r²SCAN+rVV10": 0.29, "HSE06-D3(BJ)": 0.35, "rev-vdW-DF2": 0.35, "RPBE": 0.63, "ωB97M-V": 0.22}, "agreement": "The slab's 4 methods with dispersion span 0.13 eV, or 45% of r²SCAN+rVV10's value.", "zero_point_term_to_add_eV": {"r²SCAN+rVV10": 0.0}}, {"quantity": "largest rise", "definition": "Each method's own largest rise from one state to a later one, between the reactants and the products, among the states that it calculated. In r²SCAN+rVV10 it's from the adsorbed complex to the products apart.", "eV": {"r²SCAN+rVV10": 1.12, "HSE06-D3(BJ)": 0.92, "rev-vdW-DF2": 1.08, "RPBE": 0.63, "ωB97M-V": 1.04}, "agreement": "The slab's 4 methods with dispersion span 0.20 eV, or 18% of r²SCAN+rVV10's value.", "zero_point_term_to_add_eV": {"r²SCAN+rVV10": -0.12}}, {"quantity": "adsorption energy, with the surface already a radical", "definition": "The energy of the adsorbed complex less that of the reactants apart. In that state the surface already has unpaired spins, so the gas isn't merely adsorbed. Only places near the reacting sites were searched.", "eV": {"r²SCAN+rVV10": -2.87, "HSE06-D3(BJ)": -2.62, "rev-vdW-DF2": -2.84, "RPBE": -2.33, "ωB97M-V": -2.67}, "agreement": "The slab's 4 methods with dispersion agree on the sign, and span 0.25 eV, or 9% of r²SCAN+rVV10's value. RPBE, without dispersion, has the same sign as r²SCAN+rVV10.", "zero_point_term_to_add_eV": {"r²SCAN+rVV10": 0.15}}, {"quantity": "reaction energy", "definition": "The energy of the products apart less that of the reactants apart. It's negative where the step releases energy. The surface after was relaxed from this path's end, and may not be in its lowest form.", "eV": {"r²SCAN+rVV10": -1.75, "HSE06-D3(BJ)": -1.7, "rev-vdW-DF2": -1.76, "RPBE": -2.45, "ωB97M-V": -1.63}, "agreement": "The slab's 4 methods with dispersion agree on the sign, and span 0.13 eV, or 7% of r²SCAN+rVV10's value. RPBE, without dispersion, has the same sign as r²SCAN+rVV10.", "zero_point_term_to_add_eV": {"r²SCAN+rVV10": 0.02}}, {"quantity": "reaction energy before anything leaves", "definition": "The energy of the path's end less that of the reactants apart.", "eV": {"r²SCAN+rVV10": -2.02, "HSE06-D3(BJ)": -1.96, "rev-vdW-DF2": -1.99, "RPBE": -2.3, "ωB97M-V": -1.93}, "agreement": "The slab's 4 methods with dispersion agree on the sign, and span 0.09 eV, or 4% of r²SCAN+rVV10's value. RPBE, without dispersion, has the same sign as r²SCAN+rVV10.", "zero_point_term_to_add_eV": {"r²SCAN+rVV10": 0.06}}, {"quantity": "desorption energy of what leaves", "definition": "The energy of the products apart less that of the path's end. It includes the surface's relaxation afterwards, and no barrier to it was searched for.", "eV": {"r²SCAN+rVV10": 0.27, "HSE06-D3(BJ)": 0.26, "rev-vdW-DF2": 0.23, "RPBE": -0.15, "ωB97M-V": 0.3}, "agreement": "The slab's 4 methods with dispersion agree on the sign, and span 0.07 eV, or 26% of r²SCAN+rVV10's value. RPBE, without dispersion, has the opposite sign to r²SCAN+rVV10.", "zero_point_term_to_add_eV": {"r²SCAN+rVV10": -0.04}}], "notes": ["Where two minima follow each other on the path, the saddle between them wasn't located. They can differ in conformation or in bonding.", "A separate search over sites and conformers found no product of this equation alone that lies more than 0.05 eV below this path's.", "No rate is given, since the barrier or the vibrations that were calculated don't support one."], "states": {"about": "All of these are r²SCAN+rVV10's, unless a key names another method. An atom's number is its place in the cell, and a bonded neighbour is any atom within about 1.3 times the sum of the covalent radii, which at a saddle can be a mere contact. Energies count from the surface before the step, with any arriving gas far away. An imaginary wavenumber is from DFT's curvature along a direction that the optimiser's model gave, so its size is a lower limit. Stiff vibrations are the harmonic ones above 1300 cm⁻¹, of the atoms around the reacting bonds alone. Atoms' moments are Hirshfeld's. A slab's gap and edges are those of the whole thin slab at its k-points, surface states and underside included, so they aren't the material's own. Where a molecule has no bound empty level, its LUMO is a state of its box. The dipole is the whole cell's, and is positive where its positive end is on top.", "in_order": [{"state": "the surface before the step", "is": "a minimum", "lengths_Å": {"Ta112–N132": 1.95}, "bonded_neighbours_Å": {"Ta112": "N132 1.95, N123 1.98, N141 2.03, N114 2.06, O105 2.02", "N132": "C133 1.45, C131 1.45, Ta112 1.95"}, "bader_charges_e": {"Ta112": 2.7, "N132": -1.23}, "gap_eV": {"r²SCAN+rVV10": 3.82, "HSE06-D3(BJ)": 4.75}, "band_edges_from_the_vacuum_eV": {"r²SCAN+rVV10": {"highest_filled": -5.05, "lowest_empty": -1.23}, "HSE06-D3(BJ)": {"highest_filled": -5.66, "lowest_empty": -0.91}}, "dipole_e_Å": 0.6}, {"state": "the arriving gas", "is": "a molecule of HO", "stiff_vibrations_per_cm": [3717], "bonded_neighbours_Å": {"O149": "H150 0.97"}, "bader_charges_e": {"O149": -0.56}, "moments_muB": {"molecule": 1.0, "O149": 0.96}, "homo_lumo_gap_eV": {"r²SCAN+rVV10": 2.34, "HSE06-D3(BJ)": 4.1}}, {"state": "the adsorbed complex", "is": "a minimum off the path, the lowest that was found with the gas whole, which may lie at another site", "energy_eV": -2.87, "lengths_Å": {"O149–Ta112": 2.03, "O149–H101": 1.59}, "bonded_neighbours_Å": {"H101": "O97 1.00", "Ta112": "O105 1.95, O149 2.03, N132 2.04, N141 2.04, N114 2.06, N123 2.27", "O149": "H150 0.96, Ta112 2.03"}, "bader_charges_e": {"H101": 0.67, "Ta112": 2.85, "O149": -1.23, "sum over the atoms from the gas": -0.66}, "moments_muB": {"cell": 1.0, "N123": 0.65}, "gap_eV": {"r²SCAN+rVV10": 1.44, "HSE06-D3(BJ)": 2.29}, "dipole_e_Å": 0.93}, {"state": "the path's start", "is": "a minimum", "energy_eV": -2.82, "lengths_Å": {"Ta112–O149": 2.04, "Ta112–N132": 2.03}}, {"state": "intermediate 1", "is": "a minimum", "energy_eV": -2.76, "lengths_Å": {"Ta112–O149": 2.07, "Ta112–N132": 2.11}}, {"state": "the saddle", "is": "a saddle", "energy_eV": -1.87, "lengths_Å": {"Ta112–O149": 2.0, "Ta112–N132": 3.25}, "angles_deg": {"N132–Ta112–O149": 165}, "imaginary_wavenumber_per_cm": 48, "bonded_neighbours_Å": {"Ta112": "O105 1.93, O149 2.00, N114 2.00, N123 2.01, N141 2.01", "N132": "C131 1.43, C133 1.43", "O149": "H150 0.96, Ta112 2.00"}, "bader_charges_e": {"Ta112": 2.81, "N132": -0.81, "O149": -1.22}, "moments_muB": {"cell": -1.0, "N132": -0.72}, "gap_eV": {"r²SCAN+rVV10": 2.22, "HSE06-D3(BJ)": 3.25}, "dipole_e_Å": 0.88}, {"state": "intermediate 2", "is": "a minimum", "energy_eV": -2.16, "lengths_Å": {"Ta112–O149": 2.07, "Ta112–N132": 5.16}, "bonded_neighbours_Å": {"Ta112": "N114 1.94, N123 1.97, N141 2.02, O105 1.96, O149 2.07", "N132": "C133 1.43, C131 1.43", "O149": "H150 0.96, Ta112 2.07"}, "bader_charges_e": {"Ta112": 2.74, "N132": -0.81, "O149": -1.24}, "moments_muB": {"cell": 1.0, "N132": 0.72}, "gap_eV": {"r²SCAN+rVV10": 2.79, "HSE06-D3(BJ)": 3.81}, "dipole_e_Å": 0.72}, {"state": "the path's end", "is": "a minimum", "energy_eV": -2.02, "lengths_Å": {"Ta112–O149": 2.02, "Ta112–N132": 4.55}, "bonded_neighbours_Å": {"Ta112": "O105 1.94, O149 2.02, N114 1.96, N123 1.99, N141 2.02", "N132": "C131 1.43, C133 1.43", "O149": "H150 0.96, Ta112 2.02"}, "bader_charges_e": {"Ta112": 2.78, "N132": -0.8, "O149": -1.23}, "moments_muB": {"cell": -1.0, "N132": -0.73}, "gap_eV": {"r²SCAN+rVV10": 2.11, "HSE06-D3(BJ)": 3.1}, "dipole_e_Å": 0.85}, {"state": "the surface after the step", "is": "a minimum", "lengths_Å": {"Ta112–O149": 2.02}, "stiff_vibrations_per_cm": [3825], "bonded_neighbours_Å": {"Ta112": "O105 1.94, O149 2.02, N114 1.96, N123 1.98, N141 2.02", "O149": "H150 0.96, Ta112 2.02"}, "bader_charges_e": {"Ta112": 2.78, "O149": -1.23}, "gap_eV": {"r²SCAN+rVV10": 3.27, "HSE06-D3(BJ)": 4.25}, "band_edges_from_the_vacuum_eV": {"r²SCAN+rVV10": {"highest_filled": -4.97, "lowest_empty": -1.7}, "HSE06-D3(BJ)": {"highest_filled": -5.58, "lowest_empty": -1.33}}, "dipole_e_Å": 0.81}, {"state": "the leaving gas", "is": "a molecule of C₂H₆N", "bonded_neighbours_Å": {"N132": "C131 1.43, C133 1.43"}, "bader_charges_e": {"N132": -0.78}, "moments_muB": {"molecule": 1.0, "N132": 0.74}, "homo_lumo_gap_eV": {"r²SCAN+rVV10": 3.26, "HSE06-D3(BJ)": 4.39}}]}, "structures": {"about": "Positions in Å of the reacting groups and the atoms that hold them, with the vacuum along +z. The slab is periodic in its plane, so two bonded atoms may be printed a cell apart. The minima and saddles are r²SCAN+rVV10's.", "the path's start": "O105 4.75 11.80 14.28; Ta112 4.49 11.58 16.20; N114 2.49 11.20 16.33; N123 6.72 12.07 16.21; C131 4.16 14.23 17.78; N132 4.24 13.58 16.48; C133 4.18 14.62 15.46; H134 4.29 13.51 18.59; H135 3.19 14.73 17.91; H136 4.93 15.00 17.88; H137 5.07 15.26 15.50; H138 4.10 14.20 14.46; H139 3.31 15.26 15.62; N141 4.88 11.07 18.13; O149 4.97 9.66 15.71; H150 5.08 9.06 16.46", "the saddle": "O105 4.97 11.78 14.29; Ta112 4.67 11.24 16.12; N114 3.55 12.84 16.57; N123 6.62 10.82 16.37; C131 7.22 13.76 18.03; N132 6.56 13.81 16.76; C133 7.08 14.85 15.91; H134 7.10 12.77 18.47; H135 6.75 14.49 18.71; H136 8.29 14.01 17.97; H137 8.12 14.63 15.65; H138 6.50 14.93 15.00; H139 7.08 15.82 16.42; N141 4.19 10.22 17.79; O149 3.53 9.85 15.24; H150 3.00 9.29 15.82", "the path's end": "O105 4.98 11.65 14.21; Ta112 4.67 11.24 16.09; N114 3.98 13.02 16.52; N123 6.62 11.11 16.43; C131 5.72 15.78 19.67; N132 5.64 14.42 19.20; C133 6.88 13.99 18.63; H134 4.79 16.07 20.16; H135 5.91 16.47 18.83; H136 6.56 15.91 20.37; H137 7.64 13.89 19.42; H138 6.75 13.02 18.15; H139 7.28 14.71 17.91; N141 4.19 10.31 17.81; O149 3.44 9.86 15.28; H150 2.91 9.33 15.88"}, "notes_on_the_results": {"doubts": ["In the adsorbed complex the surface's own atoms have moments of 1.0 μB in all, where they had almost none. So an electron has already passed, or a bond has opened, and any value that counts from that state isn't from the unreacted gas.", "Another proposed path, which might be lower, came to nothing in DFT. The path has a hump, at which no saddle was found.", "At the saddle none of the step's own bonds is clearly forming or breaking: each is either well beyond a bond's length or little changed by the unstable mode, in which H135 moves most. So it's either a very loose saddle or that of another motion on the way, such as a group's turning. Values that rest on it are this path's, and a better path may lie lower."]}, "run_times": ["search for the lowest product with the learned potential PET-MAD and D3(BJ), 2 runs (150 to 158 atoms): 734 to 850 s each on 16 vCPUs (AMD EPYC, Intel Xeon).", "first guesses at the step's saddles with the learned potential PET-MAD and D3(BJ) (158 atoms): 582 s on 16 vCPUs (Intel Xeon).", "relaxations with a learned potential, and not DFT (148 atoms): 64 s on one shared H100.", "checks of the proposed structures with the learned potential PET-MAD and D3(BJ) (158 atoms): 68 s on 8 vCPUs (AMD EPYC).", "r²SCAN+rVV10 relaxation in our DFT code, with the learned potential PET-MAD choosing the steps, 13 runs (112 to 150 atoms): 40 to 455 s each on 16 vCPUs (AMD EPYC, Intel Xeon).", "r²SCAN+rVV10 single point in our DFT code, with a search for lower electronic states, 18 runs (112 to 150 atoms): 43 to 608 s each on 16 vCPUs (AMD EPYC, AMD EPYC 9755, Intel Xeon, Intel Xeon 6975P-C).", "r²SCAN+rVV10 relaxation of a molecule in our DFT code, with the learned potential PET-MAD choosing the steps (46 atoms): 52 s on 16 vCPUs (AMD EPYC).", "r²SCAN+rVV10 single point of a molecule in our DFT code, with a search for lower electronic states (46 atoms): 48 s on 16 vCPUs (AMD EPYC).", "search for the step's paths with the learned potential PET-MAD and D3(BJ) (150 atoms): 7,733 s on 16 vCPUs (AMD EPYC).", "r²SCAN+rVV10 relaxation of a molecule in our DFT code, with the learned potential PET-MAD choosing the steps, 2 runs (2 to 9 atoms): 30 to 124 s each on 8 vCPUs (AMD EPYC).", "r²SCAN+rVV10 single point of a molecule in our DFT code, with a search for lower electronic states, 2 runs (2 to 9 atoms): 20 to 45 s each on 8 vCPUs (AMD EPYC, AMD EPYC 9755).", "r²SCAN+rVV10 search for saddles and their ends in our DFT code, with the learned potential PET-MAD choosing the steps (150 atoms): 15,614 s on 16 vCPUs (AMD EPYC).", "rev-vdW-DF2 single point of a molecule in our DFT code, with a search for lower electronic states, 2 runs (2 to 9 atoms): 20 to 28 s each on 8 vCPUs (AMD EPYC, AMD EPYC 9755).", "RPBE single point of a molecule in our DFT code, with a search for lower electronic states, 2 runs (2 to 9 atoms): 9 to 19 s each on 8 vCPUs (AMD EPYC, AMD EPYC 9755).", "HSE06-D3(BJ) single point of a molecule in our DFT code, with a search for lower electronic states, 2 runs (2 to 9 atoms): 11 to 17 s each on 8 vCPUs (AMD EPYC).", "ωB97M-V single point of a molecule in our DFT code, with a search for lower electronic states, 2 runs (2 to 9 atoms): 33 to 72 s each on 8 vCPUs (AMD EPYC, AMD EPYC 9755).", "rev-vdW-DF2 single point in our DFT code, with a search for lower electronic states, 2 runs (148 to 150 atoms): 72 to 203 s each on 16 vCPUs (Intel Xeon).", "RPBE single point in our DFT code, with a search for lower electronic states, 2 runs (148 to 150 atoms): 66 to 69 s each on 16 vCPUs (AMD EPYC).", "HSE06-D3(BJ) single point in our DFT code, with a search for lower electronic states (148 atoms): 17 s on one H200.", "ωB97M-V single point in our DFT code, with a search for lower electronic states (148 atoms): 32 s on one H200.", "rev-vdW-DF2 single points on 4 structures in our DFT code, with a search for lower electronic states (150 atoms): 342 s on 16 vCPUs (AMD EPYC).", "RPBE single points on 4 structures in our DFT code, with a search for lower electronic states (150 atoms): 576 s on 16 vCPUs (Intel Xeon).", "HSE06-D3(BJ) single points on 4 structures in our DFT code, with a search for lower electronic states (150 atoms): 57 s on one H100.", "ωB97M-V single points on 4 structures in our DFT code, with a search for lower electronic states (150 atoms): 227 s on one H100.", "r²SCAN+rVV10 force constants by finite differences in our DFT code, 6 runs (141 to 150 atoms): 454 to 4,836 s each on 16 vCPUs (AMD EPYC, Intel Xeon).", "r²SCAN+rVV10 force constants by finite differences in our DFT code, 2 runs (2 to 9 atoms): 64 to 411 s each on 8 vCPUs (AMD EPYC, AMD EPYC 9755).", "HSE06-D3(BJ) single point in our DFT code, with a search for lower electronic states (150 atoms): 22 s on one H100.", "ωB97M-V single point in our DFT code, with a search for lower electronic states (150 atoms): 57 s on one H100."]}